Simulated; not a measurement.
{"formula": "C14H15NO2", "space_group": "P2_1", "property": "relaxed structure and formation energy", "method": {"name": "r²SCAN+rVV10", "program": "dft", "known_error": "On molecular and organic crystals with hydrogen in our tests, none with a Hubbard U, it put 14 formation energies 0.1 eV per atom below their measured enthalpies, and made volumes 5% too small, on average. Its competing phases and elements may have used any of our builds. Put on one zero, their energies agreed within 0.13 meV per atom in nine of ten, but about one magnetic run in fifty ended in another state."}, "notes": ["The hull is built from a list of measured and predicted phases of these elements, in the same method. Most of those were relaxed by a learned potential and then loosely by DFT, which in a few left the potential's cell as it was.", "The formation energy leaves out zero-point energy, which matters with so much hydrogen, and in our tests those of compounds rich in N–H bonds lay 0.06 to 0.19 eV per atom below their measured enthalpies.", "The cohesive energy is relative to free atoms, and not to free molecules.", "An organic compound can lie far above the hull and still keep, since its bonds change only over high barriers.", "The groups are judged by their atoms' distances, and leave out bonds to metals.", "A label such as C1 counts that element's sites, in the structure's order.", "The formation energy is relative to graphite, H₂ molecules, O₂ molecules and N₂ molecules.", "Our list of phases has no other structure of this formula, so none was compared.", "In a crystal of molecules, the gap in r²SCAN+rVV10 was typically 35 to 45% narrower than by G₀W₀ in our tests."], "values": {"formation_energy_eV_per_atom": -0.16, "energy_above_hull_meV_per_atom": 168, "cohesive_energy_eV_per_atom": 4.96, "band_gap_eV": 3.46, "gap_is_direct": false, "least_direct_gap_eV": 3.5, "density_g_per_cm3": 1.46, "volume_Å3_per_atom": 8.12, "magnetic_order": "none", "covalent_groups_of_non_metals_per_formula_unit": {"C14H15NO2": 1}, "dimensions_of_bonding": 0, "is_polar": true, "nearest_neighbours_Å": {"H–N": 1.01, "C–H": 1.08, "C–C": 1.37, "C–O": 1.42}, "neighbours": {"C1 and C2": "2 H at 1.09 Å (108 to 109° apart), 1 O at 1.43 Å and 1 C at 1.54 Å (O–C–C 104 to 105°)", "C3, C4, C5 and C10": "1 H at 1.08 to 1.09 Å and 2 C at 1.39 to 1.41 Å (C–C–C 118 to 121°)", "C6, C13 and C14": "2 H at 1.09 to 1.10 Å (106 to 107° apart) and 2 C at 1.48 to 1.54 Å (C–C–C 110 to 113°)", "C7 and C9": "3 C at 1.37 to 1.49 Å", "C8": "2 O at 1.42 and 1.43 Å and 2 C at 1.51 and 1.54 Å", "C11 and C12": "1 N at 1.38 Å and 2 C at 1.37 to 1.48 Å", "H1, H2, H3, H4, H5, H6, H7, H8, H9, H10, H11, H12, H14 and H15": "1 C at 1.08 to 1.10 Å", "H13": "1 N at 1.01 Å, facing 1 N at 2.98 Å (N–H···N 149°, beyond van der Waals contact)", "O1 and O2": "2 C at 1.42 to 1.43 Å (106° apart)", "N": "1 H at 1.01 Å and 2 C at 1.38 Å (C–N–C 109°)"}, "lowest_mixture_of_other_formulas": [{"formula": "C", "share_of_atoms": 0.375}, {"formula": "CH4", "space_group": "I-43m", "share_of_atoms": 0.312, "formation_energy_eV_per_atom": -0.258, "structure_is_from": "the Materials Project"}, {"formula": "NH3·H2O", "space_group": "Pbca", "share_of_atoms": 0.219, "formation_energy_eV_per_atom": -0.675}, {"formula": "H2O", "space_group": "R-3", "share_of_atoms": 0.094, "formation_energy_eV_per_atom": -1.067, "structure_is_from": "the Materials Project"}], "energy_above_that_mixture_meV_per_atom": 168}, "structure": {"cell": {"a": 9.255, "b": 6.027, "c": 10.285, "beta": 115.01}, "sites": [["C", "2a", 0.0111, 0, 0.355], ["C", "2a", 0.1049, 0.2131, 0.3595], ["C", "2a", 0.1587, 0.9084, 0.0722], ["C", "2a", 0.1727, 0.9818, 0.9504], ["C", "2a", 0.2254, 0.7057, 0.1376], ["C", "2a", 0.2493, 0.0499, 0.6606], ["C", "2a", 0.2548, 0.85, 0.8916], ["C", "2a", 0.2664, 0.9688, 0.5262], ["C", "2a", 0.2893, 0.8692, 0.7692], ["C", "2a", 0.3072, 0.571, 0.0818], ["C", "2a", 0.3216, 0.6451, 0.9594], ["C", "2a", 0.3728, 0.6829, 0.7656], ["C", "2a", 0.417, 0.8348, 0.5624], ["C", "2a", 0.427, 0.6286, 0.6527], ["H", "2a", 0.0534, 0.4339, 0.7531], ["H", "2a", 0.0731, 0.5278, 0.5976], ["H", "2a", 0.0717, 0.3488, 0.4122], ["H", "2a", 0.0907, 0.2698, 0.2542], ["H", "2a", 0.0935, 1.0087, 0.1167], ["H", "2a", 0.1191, 0.1379, 0.9008], ["H", "2a", 0.1284, 0.1125, 0.6303], ["H", "2a", 0.2109, 0.6538, 0.2324], ["H", "2a", 0.3298, 0.1915, 0.7036], ["H", "2a", 0.3529, 0.4959, 0.5835], ["H", "2a", 0.3564, 0.4124, 0.1298], ["H", "2a", 0.4232, 0.7887, 0.4625], ["H", "2a", 0.4629, 0.4117, 0.9096], ["H", "2a", 0.4507, 0.065, 0.3009], ["H", "2a", 0.4821, 0.4446, 0.3798], ["O", "2a", 0.1308, 0.8418, 0.4366], ["O", "2a", 0.2676, 0.1512, 0.4395], ["N", "2a", 0.3919, 0.547, 0.8796]], "relaxed_in": "r²SCAN+rVV10", "before_relaxation": {"source": "a measured one from the Crystallography Open Database", "space_group": "P2_1", "cell": {"a": 9.378, "b": 6.147, "c": 10.574, "beta": 115.23}, "sites": [["C", "2a", 0.0175, 0, 0.3547], ["C", "2a", 0.1092, 0.2087, 0.3608], ["C", "2a", 0.1656, 0.9129, 0.0623], ["C", "2a", 0.1767, 0.9834, 0.9426], ["C", "2a", 0.2335, 0.7161, 0.1265], ["C", "2a", 0.2481, 0.0498, 0.6585], ["C", "2a", 0.257, 0.8537, 0.8853], ["C", "2a", 0.2668, 0.9719, 0.5284], ["C", "2a", 0.2889, 0.8717, 0.7643], ["C", "2a", 0.3131, 0.5839, 0.0719], ["C", "2a", 0.3241, 0.6544, 0.9511], ["C", "2a", 0.3715, 0.6908, 0.7612], ["C", "2a", 0.4164, 0.8411, 0.5645], ["C", "2a", 0.425, 0.6375, 0.6506], ["H", "2a", 0.0372, 0.4468, 0.7427], ["H", "2a", 0.0615, 0.5255, 0.6079], ["H", "2a", 0.0745, 0.3288, 0.4035], ["H", "2a", 0.0945, 0.2533, 0.266], ["H", "2a", 0.1109, 0.9996, 0.1017], ["H", "2a", 0.1306, 0.1174, 0.9], ["H", "2a", 0.138, 0.0969, 0.6313], ["H", "2a", 0.2248, 0.6725, 0.2092], ["H", "2a", 0.318, 0.1762, 0.6999], ["H", "2a", 0.3572, 0.5221, 0.5888], ["H", "2a", 0.3585, 0.45, 0.1153], ["H", "2a", 0.4225, 0.7972, 0.4769], ["H", "2a", 0.4421, 0.4317, 0.8917], ["H", "2a", 0.4653, 0.0828, 0.3056], ["H", "2a", 0.4914, 0.4346, 0.3823], ["O", "2a", 0.1339, 0.847, 0.4396], ["O", "2a", 0.2697, 0.1529, 0.4455], ["N", "2a", 0.3928, 0.5576, 0.8732]]}}, "measured": ["Measured at 180 K: a = 9.378 Å, b = 6.147 Å, c = 10.574 Å and β = 115.23° (Bjerrum et al., Acta Crystallographica E, 2009; COD 2221231). The relaxed volume is 5.7% smaller. In the measured cell, the relaxed fractional coordinates put every atom but H within 0.17 Å of its measured place, and every H within 0.34 Å. A measured place of H is often rough, above all where it was found with X-rays, which hardly see H and put it too near the atom that it is bonded to."], "notes_on_the_results": {"notes": ["DFT reaches this structure both by itself and after a learned potential has taken the relaxation's first steps. No distortion of lower symmetry was looked for, except any that an order of spins or orbitals brings, so the crystal may be unstable against one.", "Its volume ends 6% smaller than in the measured structure from which it began. The calculation leaves out thermal and zero-point expansion.", "The strongest bonds, judged by their lengths, form separate C₁₄H₁₅O₂N groups, and the shortest contact between those is H–H at 2.12 Å. Between atoms other than H it is C–O at 3.13 Å.", "No moments survive from a start with parallel spins.", "The band gap is indirect, from the zone-boundary point k = (0.5, 0, −0.5) to a point near k = (0.5, 0.31, −0.5). The least direct gap lies at the zone-boundary point k = (0.5, 0, −0.5). Here k is in the reciprocal axes of the conventional cell."]}, "run_times": {"relaxation_and_ground_state": ["The learned potential PET-MAD, first guess at the structure, which DFT may not use (64 atoms): 62 s on 4 vCPUs (AMD EPYC).", "r²SCAN+rVV10 single point, 2 runs (64 atoms, 24 k-points, spin-polarised): 32 to 34 s each on 16 vCPUs (Intel Xeon).", "r²SCAN+rVV10 relaxation, 4 runs (64 atoms): from 24 s (18 k-points, 5 steps) to 1.9 min (24 k-points, 13 steps) on 16 vCPUs (Intel Xeon), summing to 3.2 min.", "r²SCAN+rVV10 single point with band energies, 3 runs (64 atoms, 24 k-points): from 27 s (bands at 27 k-points) to 65 s (bands at 62 k-points) on 16 vCPUs (Intel Xeon), summing to 2.0 min.", "Together these used 1.8 vCPU-hours."]}}